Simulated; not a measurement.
{"film": "Ir", "face": "Ir(100)", "precursor": "Ir(acac)3", "co_reactants": ["NH3"], "abbreviations": {"Hacac": "acetylacetone (enol), C5H8O2", "acac": "acetylacetonate, C5H7O2"}, "about": "A calculated cycle of thermal atomic layer deposition (ALD), in growth on one face of the film itself, so it says nothing of nucleation on another material. Its values are calculated, and use a measurement only where they say so. The precursor and the process may never have been tried, and volatility wasn't calculated. * marks an adsorbed species, (g) a gas and (s) a solid. Formulas show which atoms are joined, and no multiple bonds.", "caveat": "In rev-vdW-DF2's tests of this slab with Cl, CO and an adatom, a finer k-mesh than the energies' moved an energy of adsorption by up to 0.009 eV (0.5%), a wider cell (where the site was the same) by 0.02 eV (0.9%), and more held layers by 0.06 eV (3.3%), where the percentages are of those energies' mean size. This face is as it was cut. A real clean Ir(100) takes on a denser, nearly hexagonal top layer, which many adsorbates undo, and which wasn't calculated.", "series": ["Thermal ALD on Ir(100) with NH3, in which the metal's precursor changes", "Thermal ALD on Ir(100) from Ir(acac)3, in which the co-reactant changes", "Thermal ALD from Ir(acac)3 and NH3, in which the film or its face changes"], "conditions": "Ir(acac)3 at 10 Pa for 2 s, then NH3 at 100 Pa for 10 s, each followed by 5 s in vacuum.", "method": {"slab": "The slab was cut from the crystal at rev-vdW-DF2's lattice (a = 3.859 Å), and is 7.7 Å thick, with its lowest 60% of atoms held. In rev-vdW-DF2 its surface energy is 22% above that of the lowest face that was tried, (111).", "dft": "Plane-wave PAW DFT in our DFT code. Each adsorbed fragment and each step was calculated alone on a slab about 11 to 14 Å wide. Learned potentials proposed poses and paths, and rev-vdW-DF2 gave the structures and the adsorbates' harmonic vibrations. r²SCAN+rVV10, optB88-vdW and RPBE are single points on those. optB88-vdW is close kin to rev-vdW-DF2, so their agreement shows little. RPBE has no dispersion, and can leave a molecule unbound on those structures, which acts as a false barrier to its landing, so its kinetics means little for bulky precursors.", "network": "The steps were listed by rule: the loss of each ligand, the scissions of small fragments, chosen transfers of H and of ligands, and the ways to volatile products. A step outside that list may be faster. A metal complex or silane that any of our cycles doses is taken only in the pose in which it lands, even where a step makes it on the face. Some have a form that is lower by 0.2 to about 2 eV, so such a step can be far too slow. A larger ligand breaks down only by the one or two routes that a rough search with the learned potential PET-MAD found easiest, and takes H in one order. That choice matters: for one Ru precursor, adding other cycles' carbon fragments cut the growth 7 to 600 times, and the precursor's own deposition thousands of times.", "rates": "Harmonic transition-state theory, on the adsorbates' own modes less a saddle's lowest, with those under 50 cm⁻¹ raised to that, and ideal gases with their full entropy. There's no tunnelling, and equivalent paths count once. Diffusion and a molecule's landing in its adsorbed state are assumed to have no barrier. An atom joins or leaves a solid, with no barrier, as a bare adatom. On a flat face a lone one usually lies well above the solid, so the last ligand may leave more easily at a real step or island. A metal atom can also do so with one of the face's O, as at a kink, and in a further run with one halogen. Either can give etching, which may or may not be real. Where DFT's layers of a compound film's own elements, or of Al or Zn, gather into islands, atoms also pass straight between those and the solids, which can speed etching as well as growth, though a step's values are a lone adatom's. Other atoms first have to leave theirs.", "simulation": "Our own mean-field rate equations, with 15 sites a nm² and nothing fitted to measurements, ran from the clean face for up to 100 cycles. Residues can go on building up for thousands, so even a growth that isn't marked as still changing may later fall, or stop. By-products never return, one with a metal, Si or B but no C or H leaves no faster than its vapour pressure in that functional allows (where it isn't also a reactant, and the calculated solids and 100 Pa of O2 can make it up; RPBE's is often many powers of ten above the others', and can give false etching), and the face keeps its structure. In a cycle, residues stay on top and block the face, and a solid that their chemical potentials favour is only noted. The precursor was also run by itself, on the steps that all its cycles on this face share, and once more with its metal's carbides, nitrides, oxides and phosphides free to grow and one atomic layer of the film within reach. Any carbon of its own can also become graphite, with no barrier, in a third such run, and in no other. In those three its own O, and its N except on a nitride, are crowded as its other fragments are. No other solid has a surface of its own, so the model can miss the growth of an oxide that ends a real window. The cycles ended sooner only where they repeated exactly, or were very slow to integrate. Any others are marked as still changing if their deposit varied by over 5% plus 0.005 atoms a nm² in the last 30, unless they swing. A swing's mean can depend on the time steps. Bare foreign adatoms that are under 1e-20 a site name no solid, unless the face also holds islands of them, or bare carbon chains.", "crowding": "A fragment's binding weakens as in DFT's layers of it, or of one with the same two or more atoms other than H, and steeply beyond the densest, which a small cell can make too sharp for a large ligand. Any other, and NH3, is raised by the layer's spreading pressure times its van der Waals footprint, and if it's volatile by at most its binding. Any attraction in DFT's layers is left out, unless single atoms gather into islands. A gas with a calculated vapour pressure counts as volatile above 1e-4 Pa, a sharp switch that can itself start or stop the growth. Only this cycle's own layers lend their curves, so another cycle on this face may crowd the same fragment differently. A molecule that may lie on top of the layer takes almost no room, so one that evaporates slowly can pile up past a layer. A metal complex's saddle is raised as its reactants are, and any other by the mean of its two sides. There are no hydrogen bonds between unlike species, so NH3 and H2O are hindered too much. In 5678 of our rev-vdW-DF2 calculations of a fragment or a saddle in a layer of another, made after this rule was chosen, the mean rise was 0.52 eV, and 0.80 eV by this rule, whose mean error was 0.50 eV (77% of the rises' mean size). 40% of those layers were of O, CO, Cl or F, and 75% on pure metals. A full layer can jam, since a step's products need their whole size in it, which can give a false lack of growth. Growth can be very sensitive to those sizes: making one residue 7% smaller cut one cycle's a hundredfold, and giving fragments that differ only in H their own sizes, in place of one, moved some onsets by over 200 K, in several functionals alike. The model also assumes that H crowds only H, that bare metal atoms crowd only each other, that a co-reactant's own O, N, halogen, Si, B, Al or Zn species crowd only each other (but for O beside a halide or oxide precursor), and that all the rest crowd each other. In DFT's layers those groups do crowd each other. The assumption stands in for a real layer's defects and for reactions on top of it, so the groups' amounts can add up to more than a real face holds. One further run has a single group. Where a layer was calculated in two cells, and its lone fragment binds more strongly in the wider one than in the narrower, that gain is left out, as is any smaller repulsion."}, "checks_against_measurements": ["This model missed our pass mark against published processes (70% of each outcome right, and temperatures within 50 K, better than guessing their median and 75% in order). So did an earlier version, whose cases guided its changes. It ran at its own doses, on flat faces, and is fitted to no case, but wasn't built blind to any. Growth counted, self-limited or not, at any temperature that the paper tried, unless one foreign solid stayed favoured. The figures are rev-vdW-DF2's. Its new cases are too few for a pass. Of 6 processes that grew the metal, it grew it in 3, but all of those are just old cases with one more dose. In 6 that grew an oxide or a nitride, it grew no metal, but nothing else either. For 7 precursors, its temperatures of decomposition were a mean 219 K from the published ones (42% of the absolute temperature; +162 K with its sign), or 120 K (23%; +40 K) if their carbon can become graphite, against 85 K for guessing their median. Many of the published ones are only upper bounds, and one is disputed. On the old cases, which are no test of the changes, it grew the metal in 19 of the 24 that did (RPBE in 4, and rev-vdW-DF2 in 2 if every adsorbate crowds every other), and wrongly in 3 of the 11 that didn't. It was off by 78 K (16%; +58 K) in 18 lowest reported temperatures of growth, against 47 K for guessing, and by 267 K (50%; +255 K) in 8 of decomposition, or 126 K (24%; +37 K) with graphite, against 86 K. Temperatures outside 50 to 650 °C count as those ends, and without graphite 9 of the 15 precursors didn't decompose below 650 °C. Most of the processes that grew the metal burn the ligands of Ru, Rh or Ir, and none confirms the model's growth from a chloride, or of a silicide or an aluminide.", "The model also missed our pass mark on published processes for Co, Cu, Ni, Pt, W and four nitrides, with no silicide or aluminide among them. They were listed beforehand, but the model was then changed after runs on closely related cycles, and a few weren't calculated. In rev-vdW-DF2 it grew the metal in 13 of 15 that did (7 if every adsorbate crowds every other, and 4 in RPBE), though two of those were only a Cu precursor's own decomposition. The count stayed at 13 until more of nitrogen's steps were added, which made it 14, but that came after these results had been seen, so the gain is no test. It grew the metal in just 2 of 12 more that had been set aside as poorer tests. It grew a conducting nitride in 2 of 10 that did, and only from 450 °C. Of 28 that gave an oxide, another nitride or nothing, it wrongly grew the conductor in 11 (4 with that crowding), and nothing in 14. With O₂ or O₃ as the only co-reactant, all 12 processes of Co, Cu, Ni and W really gave oxides, but it gave the metal in 7. It was off by a mean 122 K (23% of the absolute temperature; +89 K with its sign) in 11 lowest reported temperatures of growth, most of all on the nitrides, against 79 K for guessing their median. In 11 temperatures of decomposition, many only bounds and none on Cu or Ni, it was off by 264 K (51%; +264 K), or 135 K (26%; +84 K) with graphite, against 66 K. Those figures count as 650 °C the 2 that didn't grow below that, and the 7 that didn't decompose (1 with graphite).", "Against the tabulated enthalpies of 26 whole reactions of 12 precursors (halides, carbonyls and RuO₄), for each molecule of precursor, the mean absolute error was 1.57 eV (47% of the mean size) in rev-vdW-DF2, 1.59 (47%) in r²SCAN+rVV10, 1.94 (57%) in optB88-vdW and 1.76 (52%) in RPBE. Every one was too far uphill in every method, so the methods' spread doesn't show this error. VASP repeated three of them in all but RPBE, and was a further 0.05 to 0.36 eV uphill (2% to 13% of the error). In rev-vdW-DF2, 93 differences between them of over 0.3 eV (5.1 on average) were 15% off, and 95% had the right sign. So rev-vdW-DF2 missed our pass mark (0.5 eV and 15%). For 3 that burn two precursors' ligands, the mean absolute error was 5.53 eV (8.9% of the mean size) in rev-vdW-DF2, 4.46 (7.1%) in r²SCAN+rVV10, 5.67 (9.1%) in optB88-vdW and 4.88 (7.8%) in RPBE. So rev-vdW-DF2 missed our pass mark (the same).", "Against 15 barriers of small molecules on Ru, Rh, Ir and NiAl, derived from measurements (three are those of functionals that match molecular beams, one of them RPBE), the mean absolute error was 0.41 eV (46% of the mean size) in rev-vdW-DF2, 0.50 (55%) in r²SCAN+rVV10, 0.35 (39%) in optB88-vdW and 0.16 (18%) in RPBE. On average rev-vdW-DF2 put the 7 from the gas 0.56 eV (77%) too low, the 5 splittings on the surface 0.29 eV (31%) too low and the 3 recombinations 0.28 eV (22%) too high. In rev-vdW-DF2, 29 differences between them of over 0.2 eV (0.87 on average) were 58% off, and 86% had the right sign. So rev-vdW-DF2 missed our pass mark (0.2 eV and 25%, with differences under 50% off and 85% right in sign). RPBE met it. Trends between faces are barely tested. No measured case had a halogen, a precursor or a large ligand, or was on Mo or a silicide.", "Against 9 binding energies of H, O and small molecules on Ru, Rh and Ir, derived from measurements, the mean absolute error was 0.33 eV (29% of the mean size) in rev-vdW-DF2, 0.49 (43%) in r²SCAN+rVV10, 0.33 (29%) in optB88-vdW and 0.29 (25%) in RPBE. In rev-vdW-DF2, all of them were too strong. RPBE's error is mostly that of NH₃ and two alkanes, which it binds too weakly or not at all. In rev-vdW-DF2, 7 differences between them of over 0.2 eV (0.61 on average) were 25% off, and 100% had the right sign. So rev-vdW-DF2 missed our pass mark (0.2 eV and 25%, with differences under 50% off and 85% right in sign). Trends between faces are barely tested. No measured case had a halogen, a precursor or a large ligand, or was on Mo or a compound."], "this_network": {"fragments": 78, "steps": {"with a saddle": 111, "with no saddle on their lowest proposed path": 3, "with an estimated top": 2, "dropped, since a fragment of theirs falls apart by itself": 1, "left out for want of a value": 1}, "layers": 17, "left_out": ["C2H5* → CH3* + CH2*"]}, "how_steps_are_given": "Each functional's list is the reaction energy and the barrier (electronic, in eV), and log10 of the rate constant per second at 200, 300 and 400 °C. All are for the bare face, and count from reactants that lie apart, so crowding changes them. A rate is the constant times each reactant's coverage, and a landing's is for one site at its dose's pressure. The bonds and the prefactor are rev-vdW-DF2's, and the prefactor goes with the electronic barrier at 300 °C. The lists of fastest steps rank only scissions, chosen transfers and desorption, and not additions or most other reverse steps, which may be faster.", "cycle": {"simulation": "rev-vdW-DF2's at 375 °C", "outcome": "self-limited growth", "its last cycle's balance for each Ir atom, to two figures, without traces but with side reactions, which an endless supply of gas can make huge": "Ir(acac)3(g) + 1.4e+07 NH3(g) → Ir(s) + 0.37 CO2(g) + 11 HCN(g) + 3.9 CO(g) + 2.2e+07 H2(g) + 7.2e+06 N2(g) + 0.071 CH4(g) + 1.3 H2O(g)", "route": "One closed route along that cycle's net flows, for one unit of Ir. Others run beside it, so its net reaction needn't be the balance.", "net": {"reaction": "Ir(acac)3(g) + 9 NH3(g) → Ir(s) + 9 HCN(g) + 6 CO(g) + 39/2 H2(g)", "electronic energy, and free energy at 200, 300 and 400 °C with each gas at 1 bar, in eV": {"rev-vdW-DF2": [28.12, 7.02, 3.63, 0.21], "r²SCAN+rVV10": [31.37, 10.26, 6.88, 3.46], "optB88-vdW": [26.98, 5.88, 2.49, -0.93], "RPBE": [24.9, 3.79, 0.41, -3.01]}, "agreement": "The functionals agree on the sign at 300 °C, where they differ by up to 6.47 eV, or 193% of its mean size.", "by_other_methods": {"about": "Enthalpy at 298 K, partly from measurement. The gases and the solid's free atoms are in each method, in Gaussians, with rev-vdW-DF2's vibrations. The atoms condense by their elements' measured enthalpies of sublimation (CRC Handbook, 2000), and a compound forms from its elements in rev-vdW-DF2. It has no spin–orbit coupling, whose lowering of a heavy atom would put deposition further downhill. No rate or simulation uses it. Against the tabulated enthalpies of 12 reductions of gaseous halides and oxides by H₂, the mean absolute error was 0.46 eV (20% of the mean size) in ωB97M-V, 0.55 (23%) in ωB97M(2) and 0.35 (15%) in CCSD(T). So ωB97M-V missed our pass mark (0.5 eV and 15%). On the 26 reactions by which the slabs' methods were checked, the mean absolute error was 0.72 eV (21% of the mean size) in ωB97M-V, 0.85 (25%) in ωB97M(2) and 0.32 (9.4%) in CCSD(T). On the 3 that burn ligands, the mean absolute error was 1.68 eV (2.7% of the mean size) in ωB97M-V, 1.68 (2.7%) in ωB97M(2) and 0.32 (2.1%) in CCSD(T) (on the 1 that gave a value). No scored case had Rh or Ir.", "enthalpy_at_25_°C_eV": {"ωB97M-V": 22.37, "ωB97M(2)": 21.92}}}, "doses": [{"dose": "Ir(acac)3", "sum": "Ir(acac)3(g) → Ir(s) + 6 CO(g) + 21/2 H2(g) + 9 C*", "steps": [{"step": "Ir(acac)3(g) → Ir(acac)3*", "rev-vdW-DF2": [-3.12, 0.0, 3.6, 3.5, 3.5], "r²SCAN+rVV10": [-3.92, 0.0, 3.6, 3.5, 3.5], "optB88-vdW": [-3.13, 0.0, 3.6, 3.5, 3.5], "RPBE": [0.43, 0.43, -10.4, -9.6, -9.0]}, {"step": "Ir(acac)3* → Ir(CH3C(O)CHC(CH2)O)(acac)2* + H*", "rev-vdW-DF2": [-2.02, 0.67, 7.1, 8.1, 8.8], "r²SCAN+rVV10": [-2.46, 0.62, 7.6, 8.5, 9.2], "optB88-vdW": [-1.78, 0.75, 6.2, 7.4, 8.2], "RPBE": [-0.5, 0.72, 6.5, 7.7, 8.5], "bonds_at_the_saddle": "C–H 1.31 Å", "log10_prefactor": 14.0}, {"step": "Ir(CH3C(O)CHC(CH2)O)(acac)2* → Ir(acac)2* + CH3C(O)CHC(CH2)O*", "rev-vdW-DF2": [-0.87, 1.13, 4.4, 6.4, 7.7], "r²SCAN+rVV10": [-0.88, 1.3, 2.6, 4.9, 6.4], "optB88-vdW": [-0.75, 1.12, 4.5, 6.4, 7.7], "RPBE": [-1.02, 0.52, 10.9, 11.7, 12.2], "bonds_at_the_saddle": "Ir–O 2.79 Å", "log10_prefactor": 16.3}, {"step": "Ir(acac)2* → Ir(acac)* + acac*", "rev-vdW-DF2": [-0.37, 0.77, 4.5, 6.0, 7.0], "r²SCAN+rVV10": [-0.44, 0.76, 4.7, 6.1, 7.1], "optB88-vdW": [-0.29, 0.76, 4.7, 6.1, 7.1], "RPBE": [-0.34, 0.78, 4.5, 6.0, 7.0], "bonds_at_the_saddle": "Ir–O 2.44 Å", "log10_prefactor": 12.8}, {"step": "Ir(acac)* → Ir(CH3C(O)CHC(CH2)O)* + H*", "rev-vdW-DF2": [-0.5, 0.59, 7.9, 8.8, 9.4], "r²SCAN+rVV10": [-0.65, 8.1, 9.0, 9.5], "optB88-vdW": [-0.48, 0.68, 7.0, 8.0, 8.7], "RPBE": [-0.4, 0.7, 6.7, 7.8, 8.6], "bonds_at_the_saddle": "C–H 1.44 Å", "log10_prefactor": 14.0}, {"step": "Ir(CH3C(O)CHC(CH2)O)* → Ir* + CH3C(O)CHC(CH2)O*", "rev-vdW-DF2": [0.03, 0.71, 5.3, 6.6, 7.5], "r²SCAN+rVV10": [0.0, 0.73, 5.0, 6.3, 7.3], "optB88-vdW": [0.08, 0.69, 5.4, 6.7, 7.6], "RPBE": [0.24, 0.73, 5.0, 6.3, 7.3], "bonds_at_the_saddle": "Ir–O 3.24 Å", "log10_prefactor": 12.8}, {"step": "CH3C(O)CHC(CH2)O* → CH2C(O)CHC(CH2)O* + H*", "times": "2", "rev-vdW-DF2": [-0.48, 0.58, 8.0, 8.9, 9.6], "r²SCAN+rVV10": [-0.62, 0.52, 8.6, 9.4, 10.0], "optB88-vdW": [-0.43, 0.65, 7.3, 8.4, 9.1], "RPBE": [-0.36, 0.66, 7.2, 8.2, 9.0], "bonds_at_the_saddle": "C–H 1.30 Å", "log10_prefactor": 14.1}, {"step": "CH2C(O)CHC(CH2)O* → CH2C(O)CHC(CH)O* + H*", "times": "2", "rev-vdW-DF2": [-0.07, 0.61, 7.9, 8.8, 9.5], "r²SCAN+rVV10": [-0.11, 0.63, 7.7, 8.7, 9.4], "optB88-vdW": [0.02, 0.7, 6.9, 8.0, 8.8], "RPBE": [-0.08, 0.6, 8.0, 8.9, 9.5], "bonds_at_the_saddle": "C–H 1.48 Å", "log10_prefactor": 14.2}, {"step": "acac* → CH3C(CH)O* + CH3CO*", "rev-vdW-DF2": [-0.74, 0.41, 9.0, 9.8, 10.3], "r²SCAN+rVV10": [-0.91, 0.4, 9.1, 9.8, 10.4], "optB88-vdW": [-0.71, 0.41, 9.0, 9.7, 10.3], "RPBE": [-0.7, 0.35, 9.7, 10.3, 10.8], "bonds_at_the_saddle": "C–C 1.95 Å", "log10_prefactor": 13.4}, {"step": "CH2C(O)CHC(CH)O* → CHC(O)CHC(CH)O* + H*", "times": "2", "rev-vdW-DF2": [-0.12, 0.56, 8.4, 9.2, 9.8], "r²SCAN+rVV10": [-0.15, 0.59, 8.1, 9.0, 9.6], "optB88-vdW": [-0.04, 0.66, 7.4, 8.4, 9.1], "RPBE": [-0.14, 0.55, 8.6, 9.4, 9.9], "bonds_at_the_saddle": "C–H 1.48 Å", "log10_prefactor": 14.2}, {"step": "CHC(O)CHC(CH)O* → CHC(O)CC(CH)O* + H*", "times": "2", "note": "Its lowest proposed path had no saddle. Any further barrier is the height of a pose on that path over the lowest one.", "rev-vdW-DF2": [-0.39, 9.4, 10.3, 10.9], "r²SCAN+rVV10": [-0.35, 0.65, 8.4, 9.5, 10.3], "optB88-vdW": [-0.41, 0.55, 9.5, 10.4, 11.0], "RPBE": [-0.75, 0.19, 13.0, 13.1, 13.1], "log10_prefactor": 15.2}, {"step": "CHC(O)CC(CH)O* → CHC(O)CCO* + CH*", "times": "2", "rev-vdW-DF2": [-0.16, 0.84, 5.0, 6.5, 7.6], "r²SCAN+rVV10": [-0.24, 0.83, 5.1, 6.6, 7.6], "optB88-vdW": [-0.07, 0.82, 5.2, 6.7, 7.7], "RPBE": [-0.16, 0.84, 4.9, 6.5, 7.5], "bonds_at_the_saddle": "C–C 2.19 Å", "log10_prefactor": 13.9}, {"step": "CHC(O)CCO* → CHC(C)O* + CO*", "times": "2", "rev-vdW-DF2": [-0.79, 0.41, 9.1, 9.9, 10.4], "r²SCAN+rVV10": [-0.94, 0.37, 9.5, 10.2, 10.7], "optB88-vdW": [-0.84, 0.41, 9.2, 9.9, 10.4], "RPBE": [-0.95, 0.41, 9.1, 9.8, 10.4], "bonds_at_the_saddle": "C–C 1.88 Å", "log10_prefactor": 13.5}, {"step": "CH3C(CH)O* → CH3CCH* + O*", "rev-vdW-DF2": [-0.37, 0.93, 3.8, 5.5, 6.6], "r²SCAN+rVV10": [-0.31, 1.01, 2.9, 4.7, 6.0], "optB88-vdW": [-0.35, 0.95, 3.6, 5.3, 6.4], "RPBE": [-0.37, 0.98, 3.3, 5.0, 6.2], "bonds_at_the_saddle": "C–O 1.92 Å", "log10_prefactor": 13.6}, {"step": "CHC(C)O* → CCO* + CH*", "times": "2", "rev-vdW-DF2": [-1.02, 0.78, 5.9, 7.3, 8.3], "r²SCAN+rVV10": [-1.13, 0.82, 5.5, 7.0, 8.0], "optB88-vdW": [-0.9, 0.75, 6.2, 7.6, 8.5], "RPBE": [-0.99, 0.79, 5.8, 7.2, 8.2], "bonds_at_the_saddle": "C–C 2.17 Å", "log10_prefactor": 14.2}, {"step": "CH3CCH* → CH2CCH* + H*", "rev-vdW-DF2": [-0.16, 0.63, 7.1, 8.1, 8.8], "r²SCAN+rVV10": [-0.28, 7.8, 8.7, 9.3], "optB88-vdW": [-0.09, 0.72, 6.2, 7.4, 8.2], "RPBE": [0.02, 0.78, 5.5, 6.8, 7.7], "bonds_at_the_saddle": "C–H 1.45 Å", "log10_prefactor": 13.7}, {"step": "CH2CCH* → CHCCH* + H*", "rev-vdW-DF2": [0.34, 1.22, 1.9, 3.9, 5.3], "r²SCAN+rVV10": [0.24, 1.21, 2.0, 4.0, 5.4], "optB88-vdW": [0.42, 1.32, 0.8, 3.0, 4.5], "RPBE": [0.43, 1.31, 1.0, 3.1, 4.7], "bonds_at_the_saddle": "C–H 1.34 Å", "log10_prefactor": 14.6}, {"step": "CH3CO* → CH3C* + O*", "rev-vdW-DF2": [-0.1, 0.56, 7.4, 8.4, 9.1], "r²SCAN+rVV10": [-0.14, 0.6, 7.0, 8.0, 8.8], "optB88-vdW": [-0.07, 0.53, 7.7, 8.7, 9.4], "RPBE": [-0.12, 0.56, 7.5, 8.5, 9.2], "bonds_at_the_saddle": "C–O 1.99 Å", "log10_prefactor": 13.3}, {"step": "CHCCH* → CHC* + CH*", "rev-vdW-DF2": [-0.79, 0.97, 3.1, 4.8, 6.1], "r²SCAN+rVV10": [-0.91, 1.0, 2.8, 4.5, 5.8], "optB88-vdW": [-0.72, 1.04, 2.4, 4.2, 5.5], "RPBE": [-0.77, 1.0, 2.7, 4.5, 5.8], "bonds_at_the_saddle": "C–C 1.75 Å", "log10_prefactor": 13.3}, {"step": "CCO* → CO* + C*", "times": "2", "rev-vdW-DF2": [-0.96, 0.61, 6.7, 7.8, 8.5], "r²SCAN+rVV10": [-1.12, 0.61, 6.7, 7.8, 8.5], "optB88-vdW": [-0.95, 0.65, 6.3, 7.4, 8.2], "RPBE": [-1.0, 0.6, 6.8, 7.8, 8.5], "bonds_at_the_saddle": "C–C 1.79 Å", "log10_prefactor": 13.1}, {"step": "CH3C* → CH2C* + H*", "rev-vdW-DF2": [0.09, 0.8, 4.9, 6.2, 7.1], "r²SCAN+rVV10": [0.0, 0.78, 5.2, 6.5, 7.3], "optB88-vdW": [0.16, 0.87, 4.2, 5.6, 6.7], "RPBE": [0.24, 0.92, 3.7, 5.2, 6.2], "bonds_at_the_saddle": "C–H 1.53 Å", "log10_prefactor": 13.3}, {"step": "CH2C* → CHC* + H*", "rev-vdW-DF2": [-0.34, 0.41, 9.7, 10.2, 10.6], "r²SCAN+rVV10": [-0.43, 0.37, 10.1, 10.6, 10.9], "optB88-vdW": [-0.3, 0.44, 9.3, 9.9, 10.4], "RPBE": [-0.23, 0.5, 8.7, 9.5, 10.0], "bonds_at_the_saddle": "C–H 1.44 Å", "log10_prefactor": 13.8}, {"step": "CHC* → CH* + C*", "times": "2", "rev-vdW-DF2": [-0.58, 1.35, -0.8, 1.6, 3.3], "r²SCAN+rVV10": [-0.71, 1.35, -0.9, 1.6, 3.3], "optB88-vdW": [-0.47, 1.4, -1.4, 1.1, 2.9], "RPBE": [-0.56, 1.35, -0.8, 1.6, 3.3], "bonds_at_the_saddle": "C–C 1.95 Å", "log10_prefactor": 13.5}, {"step": "CH* → C* + H*", "times": "5", "rev-vdW-DF2": [0.09, 1.03, 3.5, 5.2, 6.5], "r²SCAN+rVV10": [0.01, 1.06, 3.3, 5.0, 6.3], "optB88-vdW": [0.13, 1.09, 2.9, 4.8, 6.1], "RPBE": [0.14, 1.08, 3.0, 4.8, 6.1], "bonds_at_the_saddle": "C–H 1.46 Å", "log10_prefactor": 14.3}, {"step": "CH* + O* → HCO*", "times": "2", "rev-vdW-DF2": [0.26, 0.91, 2.9, 4.6, 5.8], "r²SCAN+rVV10": [0.32, 1.0, 1.9, 3.8, 5.1], "optB88-vdW": [0.23, 0.84, 3.7, 5.2, 6.3], "RPBE": [0.28, 0.93, 2.7, 4.4, 5.7], "bonds_at_the_saddle": "C–O 1.99 Å", "log10_prefactor": 12.6}, {"step": "HCO* → CO* + H*", "times": "2", "rev-vdW-DF2": [-0.87, 0.71, 7.1, 8.4, 9.3], "r²SCAN+rVV10": [-0.95, 0.84, 5.7, 7.2, 8.3], "optB88-vdW": [-0.91, 0.65, 7.7, 8.9, 9.7], "RPBE": [-1.19, 0.41, 10.3, 11.0, 11.5], "bonds_at_the_saddle": "C–H 1.17 Å", "log10_prefactor": 14.6}, {"step": "CO* → CO(g)", "times": "6", "rev-vdW-DF2": [2.24, 2.24, -7.5, -3.5, -0.7], "r²SCAN+rVV10": [2.48, 2.48, -10.0, -5.6, -2.5], "optB88-vdW": [2.2, 2.2, -7.1, -3.2, -0.4], "RPBE": [1.87, 1.87, -3.6, -0.3, 2.0], "log10_prefactor": 16.2}, {"step": "2 H* → H2*, with no saddle by assumption", "times": "21/2", "note": "Many starts of H2* fell apart as they relaxed on the learned potential PET-MAD, so the simulation lets it split and rejoin with no saddle, beside any path that has one. DFT didn't test that.", "reaction_energy_eV": {"rev-vdW-DF2": 1.24, "r²SCAN+rVV10": 1.51, "optB88-vdW": 1.13, "RPBE": 1.04}}, {"step": "H2* → H2(g)", "times": "21/2", "rev-vdW-DF2": [0.05, 0.05, 11.7, 11.6, 11.6], "r²SCAN+rVV10": [0.07, 0.07, 11.5, 11.5, 11.4], "optB88-vdW": [0.06, 0.06, 11.5, 11.5, 11.5], "RPBE": [-0.03, 0.0, 12.6, 12.3, 12.2], "log10_prefactor": 12.1}, {"step": "Ir* → Ir(s)", "reaction_energy_eV": {"rev-vdW-DF2": -0.85, "r²SCAN+rVV10": -0.91, "optB88-vdW": -0.74, "RPBE": -0.7}}]}, {"dose": "NH3", "sum": "9 NH3(g) + 9 C* → 9 HCN(g) + 9 H2(g)", "steps": [{"step": "NH3(g) → NH3*", "times": "9", "rev-vdW-DF2": [-1.39, 0.0, 5.3, 5.2, 5.2], "r²SCAN+rVV10": [-1.55, 0.0, 5.3, 5.2, 5.2], "optB88-vdW": [-1.37, 0.0, 5.3, 5.2, 5.2], "RPBE": [-0.86, 0.0, 5.3, 5.2, 5.2]}, {"step": "NH3* → NH2* + H*", "times": "9", "rev-vdW-DF2": [-0.35, 1.06, 2.3, 4.0, 5.2], "r²SCAN+rVV10": [-0.46, 1.04, 2.5, 4.2, 5.3], "optB88-vdW": [-0.31, 1.11, 1.7, 3.5, 4.8], "RPBE": [-0.19, 1.21, 0.7, 2.7, 4.1], "bonds_at_the_saddle": "N–H 1.37 Å", "log10_prefactor": 13.3}, {"step": "NH2* → NH* + H*", "times": "9", "rev-vdW-DF2": [0.17, 1.25, 2.4, 4.4, 5.7], "r²SCAN+rVV10": [0.1, 1.32, 1.7, 3.7, 5.2], "optB88-vdW": [0.24, 1.3, 1.8, 3.9, 5.3], "RPBE": [0.3, 1.34, 1.5, 3.6, 5.1], "bonds_at_the_saddle": "N–H 1.49 Å", "log10_prefactor": 15.3}, {"step": "NH* → H* + N*", "times": "9", "rev-vdW-DF2": [0.27, 1.15, 2.8, 4.6, 5.9], "r²SCAN+rVV10": [0.26, 1.22, 2.0, 4.0, 5.4], "optB88-vdW": [0.3, 1.16, 2.7, 4.5, 5.8], "RPBE": [0.26, 1.09, 3.4, 5.1, 6.3], "bonds_at_the_saddle": "N–H 1.43 Å", "log10_prefactor": 14.7}, {"step": "C* + N* → CN*", "times": "9", "rev-vdW-DF2": [0.03, 1.57, -4.4, -1.4, 0.6], "r²SCAN+rVV10": [0.06, 1.68, -5.6, -2.4, -0.2], "optB88-vdW": [-0.06, 1.44, -2.9, -0.2, 1.7], "RPBE": [0.01, 1.53, -3.9, -1.0, 1.0], "bonds_at_the_saddle": "C–N 2.01 Å", "log10_prefactor": 12.4}, {"step": "CN* + H* → HCN*", "times": "9", "rev-vdW-DF2": [0.0, 0.71, 5.2, 6.6, 7.5], "r²SCAN+rVV10": [0.14, 0.79, 4.3, 5.8, 6.9], "optB88-vdW": [-0.03, 0.71, 5.2, 6.5, 7.5], "RPBE": [-0.03, 0.72, 5.2, 6.5, 7.5], "bonds_at_the_saddle": "C–H 1.44 Å", "log10_prefactor": 12.8}, {"step": "HCN* → HCN(g)", "times": "9", "rev-vdW-DF2": [2.28, 2.28, -6.6, -2.4, 0.5], "r²SCAN+rVV10": [2.52, 2.52, -9.1, -4.5, -1.3], "optB88-vdW": [2.14, 2.14, -5.0, -1.2, 1.6], "RPBE": [1.49, 1.49, 1.9, 4.6, 6.4], "log10_prefactor": 17.6}, {"step": "2 H* → H2*, with no saddle by assumption", "times": "9", "values": "as above"}, {"step": "H2* → H2(g)", "times": "9", "values": "as above"}]}]}, "competing_reactions": {"fastest_steps_of_each_reactant_and_ligand": {"Ir(acac)3*": [{"step": "Ir(acac)3* → Ir(CH3C(O)CHC(CH2)O)(acac)2* + H*", "values": "as above"}, {"step": "Ir(acac)3* → Ir(acac)2* + acac*", "note": "Its top is the highest of several saddles.", "rev-vdW-DF2": [-2.32, -4.4, -1.4, 0.7], "r²SCAN+rVV10": [-2.56, 1.71, -5.0, -1.9, 0.3], "optB88-vdW": [-2.05, 1.65, -4.3, -1.3, 0.8], "RPBE": [-1.36, 1.84, -6.3, -3.0, -0.6], "bonds_at_the_saddle": "Ir–O 2.07 Å", "log10_prefactor": 13.1}, {"step": "Ir(acac)3* → Ir(acac)3(g)", "rev-vdW-DF2": [3.12, 3.12, -10.8, -5.0, -1.0], "r²SCAN+rVV10": [3.92, 3.92, -19.4, -12.1, -7.0], "optB88-vdW": [3.13, 3.13, -11.0, -5.2, -1.1], "RPBE": [-0.43, 0.0, 13.0, 13.1, 13.1], "log10_prefactor": 22.4}], "NH3*": [{"step": "NH3* + O* → NH2* + OH*", "rev-vdW-DF2": [-0.37, 0.52, 7.0, 7.8, 8.4], "r²SCAN+rVV10": [-0.47, 0.5, 7.2, 8.0, 8.6], "optB88-vdW": [-0.34, 0.52, 6.9, 7.8, 8.4], "RPBE": [-0.26, 0.56, 6.5, 7.4, 8.1], "bonds_at_the_saddle": "N–H 2.44 Å, H–O 0.98 Å", "log10_prefactor": 12.4}, {"step": "NH3* + NH* → 2 NH2*", "rev-vdW-DF2": [-0.52, 0.59, 6.5, 7.3, 8.0], "r²SCAN+rVV10": [-0.56, 0.65, 5.8, 6.8, 7.5], "optB88-vdW": [-0.54, 6.7, 7.5, 8.1], "RPBE": [-0.48, 0.56, 6.8, 7.6, 8.2], "bonds_at_the_saddle": "N–H 1.29 Å, N–H 1.31 Å", "log10_prefactor": 12.5}, {"step": "NH3* + N* → NH2* + NH*", "rev-vdW-DF2": [-0.62, 0.72, 5.0, 6.1, 6.8], "r²SCAN+rVV10": [-0.72, 0.77, 4.5, 5.6, 6.5], "optB88-vdW": [-0.61, 0.68, 5.4, 6.4, 7.1], "RPBE": [-0.44, 0.75, 4.7, 5.8, 6.6], "bonds_at_the_saddle": "N–H 1.16 Å, N–H 1.50 Å", "log10_prefactor": 12.4}, {"step": "NH3* → NH2* + H*", "values": "as above"}, {"step": "NH3* → NH3(g)", "rev-vdW-DF2": [1.39, 1.39, 1.6, 4.0, 5.6], "r²SCAN+rVV10": [1.55, 1.55, -0.1, 2.5, 4.3], "optB88-vdW": [1.37, 1.37, 1.8, 4.1, 5.7], "RPBE": [0.86, 0.86, 7.3, 8.6, 9.6], "log10_prefactor": 16.2}], "acac*": [{"step": "acac* → CH3C(CH)O* + CH3CO*", "values": "as above"}, {"step": "acac* → CH3C(O)CHC(CH2)O* + H*", "rev-vdW-DF2": [-0.56, 0.52, 7.8, 8.6, 9.1], "r²SCAN+rVV10": [-0.78, 0.38, 9.3, 9.8, 10.2], "optB88-vdW": [-0.48, 0.62, 6.8, 7.7, 8.4], "RPBE": [-0.16, 0.88, 4.0, 5.4, 6.4], "bonds_at_the_saddle": "C–H 1.34 Å", "log10_prefactor": 13.1}, {"step": "acac* + NH3* → Hacac* + NH2*", "rev-vdW-DF2": [-0.23, 0.98, 1.9, 3.6, 4.8], "r²SCAN+rVV10": [-0.27, 1.01, 1.5, 3.3, 4.6], "optB88-vdW": [-0.19, 0.97, 1.9, 3.6, 4.9], "RPBE": [-0.02, 1.09, 0.7, 2.6, 4.0], "bonds_at_the_saddle": "N–H 2.36 Å, O–H 0.99 Å", "log10_prefactor": 12.2}]}, "the_precursor_alone": {"about": "One dose and purge of the precursor on the clean face at 400 °C, in rev-vdW-DF2's simulation.", "gases_given_off_less_taken_up_per_nm2": {"H2(g)": 5.7, "CO(g)": 2.4, "H2O(g)": 0.9, "Ir(acac)3(g)": -0.62, "CO2(g)": 0.23}, "left_on_each_nm2": {"C*": 6.7}, "one_of_its_routes": "Ir(acac)3(g) → Ir(s) + 4 CO(g) + 17/2 H2(g) + 2 H2O(g) + 11 C*", "steps": [{"step": "Ir(acac)3(g) → Ir(acac)3*", "values": "as above"}, {"step": "Ir(acac)3* → Ir(CH3C(O)CHC(CH2)O)(acac)2* + H*", "values": "as above"}, {"step": "Ir(CH3C(O)CHC(CH2)O)(acac)2* → Ir(acac)2* + CH3C(O)CHC(CH2)O*", "values": "as above"}, {"step": "Ir(acac)2* → Ir(acac)* + acac*", "values": "as above"}, {"step": "Ir(acac)* → Ir(CH3C(O)CHC(CH2)O)* + H*", "values": "as above"}, {"step": "Ir(CH3C(O)CHC(CH2)O)* → Ir* + CH3C(O)CHC(CH2)O*", "values": "as above"}, {"step": "CH3C(O)CHC(CH2)O* → CH2C(O)CHC(CH2)O* + H*", "times": "2", "values": "as above"}, {"step": "CH2C(O)CHC(CH2)O* → CH2C(O)CHC(CH)O* + H*", "times": "2", "values": "as above"}, {"step": "acac* → CH3C(CH)O* + CH3CO*", "values": "as above"}, {"step": "CH2C(O)CHC(CH)O* → CHC(O)CHC(CH)O* + H*", "times": "2", "values": "as above"}, {"step": "CHC(O)CHC(CH)O* → CHC(O)CC(CH)O* + H*", "times": "2", "values": "as above"}, {"step": "CHC(O)CC(CH)O* → CHC(O)CCO* + CH*", "times": "2", "values": "as above"}, {"step": "CHC(O)CCO* → CHC(C)O* + CO*", "times": "2", "values": "as above"}, {"step": "CH3C(CH)O* → CH3CCH* + O*", "values": "as above"}, {"step": "CHC(C)O* → CCO* + CH*", "times": "2", "values": "as above"}, {"step": "CH3CCH* → CH2CCH* + H*", "values": "as above"}, {"step": "CH2CCH* → CHCCH* + H*", "values": "as above"}, {"step": "CH3CO* → CH3C* + O*", "values": "as above"}, {"step": "CHCCH* → CHC* + CH*", "values": "as above"}, {"step": "CCO* → CO* + C*", "times": "2", "values": "as above"}, {"step": "CH3C* → CH2C* + H*", "values": "as above"}, {"step": "CH2C* → CHC* + H*", "values": "as above"}, {"step": "CHC* → CH* + C*", "times": "2", "values": "as above"}, {"step": "CO* → CO(g)", "times": "4", "values": "as above"}, {"step": "CH* → C* + H*", "times": "7", "values": "as above"}, {"step": "2 H* → H2*, with no saddle by assumption", "times": "17/2", "values": "as above"}, {"step": "H2* → H2(g)", "times": "17/2", "values": "as above"}, {"step": "Ir* → Ir(s)", "values": "as above"}, {"step": "H* + O* → OH*", "times": "4", "rev-vdW-DF2": [-0.02, 0.82, 5.0, 6.5, 7.5], "r²SCAN+rVV10": [-0.02, 0.93, 3.8, 5.5, 6.7], "optB88-vdW": [-0.04, 0.86, 4.6, 6.1, 7.2], "RPBE": [-0.07, 0.84, 4.8, 6.2, 7.3], "bonds_at_the_saddle": "O–H 1.40 Å", "log10_prefactor": 13.6}, {"step": "2 OH* → H2O* + O*", "times": "2", "rev-vdW-DF2": [0.47, 0.47, 9.8, 10.8, 11.4], "r²SCAN+rVV10": [0.59, 0.59, 8.5, 9.7, 10.6], "optB88-vdW": [0.47, 0.47, 9.8, 10.8, 11.3], "RPBE": [0.35, 0.35, 10.9, 11.2, 11.5], "bonds_at_the_saddle": "O–H 1.22 Å, H–O 1.22 Å", "log10_prefactor": 14.9}, {"step": "H2O* → H2O(g)", "times": "2", "rev-vdW-DF2": [0.56, 0.56, 9.5, 10.3, 10.9], "r²SCAN+rVV10": [0.72, 0.72, 7.8, 9.0, 9.7], "optB88-vdW": [0.56, 0.56, 9.5, 10.3, 10.9], "RPBE": [0.14, 0.14, 13.0, 13.1, 13.1], "log10_prefactor": 15.3}]}, "by_thermodynamics": {"about": "Each reactant's most favourable overall reaction by itself or with the film, whatever its rate, among the calculated solids and this network's gases, by rev-vdW-DF2's free energy at 300 °C.", "Ir(acac)3": {"reaction": "Ir(acac)3(g) → Ir(s) + 27/4 C(s) + 3 CO2(g) + 21/4 CH4(g)", "electronic energy, and free energy at 200, 300 and 400 °C with each gas at 1 bar, in eV": {"rev-vdW-DF2": [-4.68, -9.81, -10.78, -11.72], "r²SCAN+rVV10": [-4.52, -9.65, -10.61, -11.55], "optB88-vdW": [-4.56, -9.69, -10.65, -11.59], "RPBE": [-5.51, -10.64, -11.61, -12.55]}, "agreement": "The functionals agree on the sign at 300 °C, where they differ by up to 1.00 eV, or 9% of its mean size."}, "NH3": {"reaction": "NH3(g) → 3/2 H2(g) + 1/2 N2(g)", "electronic energy, and free energy at 200, 300 and 400 °C with each gas at 1 bar, in eV": {"rev-vdW-DF2": [0.84, -0.01, -0.12, -0.24], "r²SCAN+rVV10": [0.99, 0.14, 0.03, -0.09], "optB88-vdW": [0.77, -0.08, -0.19, -0.31], "RPBE": [0.8, -0.05, -0.16, -0.28]}, "agreement": "The functionals disagree on the sign at 300 °C, where they differ by up to 0.22 eV, or 176% of its mean size."}}, "decomposition_in_the_gas": {"method": "Single points in Gaussian bases in our DFT code, on PBE0-D3(BJ) structures, for the single steps that a search with the learned potential OrbMol-v2 found likeliest. Saddles have transition-state theory's rates, and bonds that break without one a ceiling, from rejoining at every collision. The rates are for 10 Pa of the vapour in 100 Pa of N2, and are forward ones alone, so less is lost where the products rejoin. Surfaces, chains and routes of several steps aren't counted, and can be far faster. Against 5 measured rates of silanes' and aluminium alkyls' eliminations at high pressure, the rates were off by a mean factor of 18.1 in ωB97M-V, 19.8 in PBE0-D3(BJ) and 86.0 in r²SCAN-D4. As free-energy barriers, in ωB97M-V, 8 differences between them of over 0.2 eV (0.68 on average) were 29% off, and 100% had the right sign. So ωB97M-V missed our pass mark (tenfold, with differences under 50% off and 85% right in sign). No transition metal's rate was checked, nor the slowing at low pressure. These rates aren't in the simulation.", "Ir(acac)3": {"fastest_at_400_°C": "Ir(acac)3 → Ir(acac)2 + acac", "log10 of a ceiling on the calculated channels' forward rate per second at 200, 300 and 400 °C": {"ωB97M-V": [-12.3, -6.2, -2.0], "PBE0-D3(BJ)": [-11.5, -5.6, -1.4], "r²SCAN-D4": [-12.6, -6.5, -2.2], "ωB97M(2)": [-14.3, -7.9, -3.4]}}, "NH3": {"fastest_at_400_°C": "NH3 → NH2 + H", "log10 of a ceiling on the calculated channels' forward rate per second at 200, 300 and 400 °C": {"ωB97M-V": [-38.2, -29.6, -23.6], "PBE0-D3(BJ)": [-36.8, -28.6, -22.7], "r²SCAN-D4": [-36.3, -28.1, -22.3], "ωB97M(2)": [-38.4, -29.8, -23.8], "CCSD(T)": [-37.9, -29.4, -23.5]}}}}, "simulated_growth": {"about": "Simulated every 25 °C. Growth is the metal's atoms a nm² in the last cycle, and counts from 0.15. It's unlimited, as in chemical vapour deposition, if it's over 30 or if a dose of the precursor by itself still deposits over a quarter as much after 200 to 1,900 s of it, on the shared steps, which lack any traps or routes that this cycle's add. That deposit may then still be changing, by tenfold or more. What one reactant deposits otherwise is named at about that share, and etching is a net loss of the metal. Such rates assume an endless supply of gas. Self-limited growth needn't be saturated, since the cycle may clear the residues that stop a reactant by itself. A window is where growth is self-limited, the metal's share of the deposit is within 9 at.% of the film's, the precursor doesn't go on depositing with its residues, and no foreign solid is named. One is named only if it's favoured at the end of every dose (in unlimited growth, of the precursor's), among the elements and the incomplete set of compounds, nearly all binary, that were calculated. The face also has to hold over one atom a nm² of each of its foreign elements, even if only in whole ligands, so a solid may be favoured within a window too. Of several, the one that gains most for each of its atoms is named, though another may be more stable. Wherever growth passed those tests as self-limited, up to five cycles were also run with the precursor's dose 100 times as long, and likewise with that of any co-reactant with Al or Zn. The precursor's part of a deposit is its metal, and that co-reactant's is all the rest. Unless that part was then under 4.5 atoms a nm², or under 7.5 times the usual growth, whole runs followed with the dose 10 and 100 times as long, and one that swings gives its mean. A rise from one length to the next is steep if each usual dose's length adds over 0.15 atoms a nm², and over a quarter of the usual growth. Growth doesn't count as self-limited where that part passes 45 atoms a nm² (80 for the precursor on a metal, with a co-reactant of Si or B, or with one of Al or Zn where the precursor alone deposits under 0.15) with or after a steep rise, even if it then levels off. Where the hundredfold dose gave under 45, but over 13.5 and over 22.5 times the usual growth, a dose 1,000 times as long was run too, which counts only if its own rise is steep. All those runs start from the clean face, which a longer dose can poison sooner, so a rise can be missed. The amounts are given up to 400 °C, and not for the further runs. All four functionals put every checked deposition from a halide, a carbonyl or RuO4 too far uphill, by about half of its enthalpy's mean size, so a lack of growth, or etching, may be false even where they agree.", "doubt": "The precursor's carbon has no sink in the model's main runs, so any that stays shuts the face, and limits the growth by assumption. A lack of deposition by the precursor alone, or a window's upper end, is therefore no sign that it's stable. In the other limit, if its carbon can also become graphite with no barrier, which may be too easy, the precursor alone first goes on depositing at 250 °C in rev-vdW-DF2. Only bare C atoms and chains become graphite, so any other fragments can jam the face, and delay that by over 100 K. Near or below the simulated amounts of C*, DFT's layers rebuild the face or react, so their saturation is unsure, and a real face may go on reacting.", "rev-vdW-DF2": {"outcomes": {"50 to 300 °C": "no growth of Ir, with solid C favoured", "325 °C": "no growth of Ir", "350 to 650 °C": "self-limited growth"}, "°C": [100, 150, 200, 250, 300, 350, 400], "Ir in a cycle": [0, 0, 0, 0, 0.017, 0.27, 0.34], "Ir from the precursor alone, with no sink for its carbon": [0, 0, 0, 0, 0, 0, 0], "Ir from the precursor alone, if its residues can form solids, and its carbon graphite, with no barrier": [0, 0.019, 0.036, 0.3, 3.0, 23, 130], "C left in broken ligands by its first dose": [10, 10, 8.9, 7.7, 6.7, 6.7, 6.7], "at_325_°C_where_the_cycles_give_no_growth": {"left_on_each_nm2": {"C*": 5.8}, "most_limiting_step": "C* + N* → CN*, in the dose and purge of NH3. Its barrier on the bare face is 1.57 eV. Made ten times faster both ways, it raises the growth a few cycles later from 0.098 to 0.21, the most of 48 tried that pile up no residue. Over the last 20 of 200 more cycles the mean growth is 0.21 with that haste, and 0.098 without."}}, "r²SCAN+rVV10": {"outcomes": {"50 to 300 °C": "no growth of Ir, with solid C favoured", "325 to 375 °C": "no growth of Ir", "400 to 650 °C": "self-limited growth"}, "°C": [100, 150, 200, 250, 300, 350, 400], "Ir in a cycle": [0, 0, 0, 0, 0, 0.022, 0.19], "Ir from the precursor alone, with no sink for its carbon": [0, 0, 0, 0, 0, 0, 0], "Ir from the precursor alone, if its residues can form solids, and its carbon graphite, with no barrier": [0, 0.007, 0.0057, 0.055, 0.98, 8.8, 57], "C left in broken ligands by its first dose": [8.5, 9.4, 9.3, 8.4, 7.3, 6.8, 6.8], "at_375_°C_where_the_cycles_give_no_growth": {"left_on_each_nm2": {"C*": 6.0}, "most_limiting_step": "HCN* → HCN(g), in the dose and purge of NH3. Its barrier on the bare face is 2.52 eV. Made ten times faster both ways, it raises the growth a few cycles later from 0.079 to 0.17, the most of 49 tried that pile up no residue. Over the last 20 of 200 more cycles the mean growth is 0.17 with that haste, and 0.079 without."}}, "optB88-vdW": {"outcomes": {"50 to 300 °C": "no growth of Ir, with solid C favoured", "325 to 650 °C": "self-limited growth"}, "°C": [100, 150, 200, 250, 300, 350, 400], "Ir in a cycle": [0, 0, 0, 0, 0.14, 0.39, 0.55], "Ir from the precursor alone, with no sink for its carbon": [0, 0, 0, 0, 0, 0, 0], "Ir from the precursor alone, if its residues can form solids, and its carbon graphite, with no barrier": [0, 0, 0.034, 0.55, 8.8, 110, 880], "C left in broken ligands by its first dose": [11, 11, 9.3, 7.7, 7.0, 6.8, 6.7], "at_300_°C_where_the_cycles_give_no_growth": {"left_on_each_nm2": {"C*": 5.5}, "most_limiting_step": "C* + N* → CN*, in the dose and purge of NH3. Its barrier on the bare face is 1.44 eV. Made ten times faster both ways, it raises the growth a few cycles later from 0.14 to 0.35, the most of 47 tried that pile up no residue. Over the last 20 of 200 more cycles the mean growth is 0.35 with that haste, and 0.14 without."}}, "RPBE": {"outcomes": {"50 to 650 °C": "no growth of Ir"}, "°C": [100, 150, 200, 250, 300, 350, 400], "Ir in a cycle": [0, 0, 0, 0, 0, 0, 0], "Ir from the precursor alone, with no sink for its carbon": [0, 0, 0, 0, 0, 0, 0], "Ir from the precursor alone, if its residues can form solids, and its carbon graphite, with no barrier": [0, 0, 0, 0, 0, 0, 0], "C left in broken ligands by its first dose": [0, 0, 0, 0, 0, 0, 0], "at_400_°C_where_the_cycles_give_no_growth": {"left_on_each_nm2": {}}}, "rev-vdW-DF2, if every adsorbate crowds every other": {"50 to 375 °C": "no growth of Ir, with solid C favoured", "400 to 650 °C": "self-limited growth"}}, "one_simulated_cycle": {"about": "Cycle 3 of rev-vdW-DF2's simulation at 375 °C, on each nm². Only the largest amounts are given.", "doses": [{"dose": "Ir(acac)3", "gases_given_off_less_taken_up": {"H2(g)": 3.0, "CO(g)": 1.3, "H2O(g)": 0.43, "Ir(acac)3(g)": -0.32, "CO2(g)": 0.12}, "left_after_its_purge": {"C*": 6.7}}, {"dose": "NH3", "gases_given_off_less_taken_up": {"H2(g)": 7000000, "NH3(g)": -4700000, "N2(g)": 2400000, "HCN(g)": 3.4, "CH4(g)": 0.023}, "left_after_its_purge": {"C*": 3.3}}]}, "simulated_window_up_to_400_°C": {"rev-vdW-DF2": "350 to 400 °C", "r²SCAN+rVV10": "400 °C", "optB88-vdW": "325 to 400 °C", "RPBE": "none", "agreement": "The functionals disagree on whether there is one.", "rev-vdW-DF2, if every adsorbate crowds every other": "400 °C", "rev-vdW-DF2, if the steps whose tops weren't found have no barrier": "350 to 400 °C", "what the precursor's own deposition leaves of each window if its carbon can also become graphite with no barrier": {"rev-vdW-DF2": "none", "r²SCAN+rVV10": "none", "optB88-vdW": "none"}, "caveat": "Within rev-vdW-DF2's window, a long dose of the precursor by itself favours solid C. It might go on decomposing on that solid, which the model can't show, so a real window may end far lower.", "solids_within_a_cycle": "At 375 °C rev-vdW-DF2 favours solid C after Ir(acac)3, by 0.36 eV an atom. The model keeps such atoms on top, for another dose to remove, so a real film may be less pure, or that solid."}}